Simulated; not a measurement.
{"formula": "Mg5PtAg4", "space_group": "P4/mmm", "property": "plasma frequency and Fermi velocity", "method": {"name": "r²SCAN", "program": "The DFT code and BoltzTraP2 26.3.1", "known_error": "In our tests on 28 metals, its plasma frequencies missed the measured ones by 13% in the median and were mostly too high, most of all in the magnets Fe and FeSn, at 1.7 and 2.6 times the measured."}, "notes": ["BoltzTraP2 interpolated the bands from 768 irreducible k-points. The sums over the Fermi surface are at 300 K, without spin–orbit coupling. The plasma frequency is Drude's, unscreened. All electrons are taken to have one mean free path λ, which isn't calculated. Correlations that make electrons heavier are left out."], "structure": {"cell": {"a": 3.233, "c": 16.757}, "sites": [["Mg", "1a", 0, 0, 0], ["Mg", "2g", 0, 0, 0.2048], ["Mg", "2g", 0, 0, 0.4109], ["Pt", "1d", 0.5, 0.5, 0.5], ["Ag", "2h", 0.5, 0.5, 0.1019], ["Ag", "2h", 0.5, 0.5, 0.3073]], "relaxed_in": "r²SCAN", "starting_structure": "a calculated one from the Alexandria database"}, "values": {"plasma_frequency_eV": 7.46, "rms_fermi_velocity_1e5_m_per_s": 11.4, "resistivity_times_mean_free_path_1e-16_ohm_m2": 10.4, "lowest_plasma_frequency_eV": 7.26, "highest_plasma_frequency_eV": 7.56, "resistivity_times_mean_free_path_along_best_axis_1e-16_ohm_m2": 9.77, "resistivity_times_mean_free_path_along_worst_axis_1e-16_ohm_m2": 12.1}, "ground_state": {"method": "r²SCAN", "program": "dft", "energy_above_hull_meV_per_atom": 12, "magnetic_order": "none"}, "notes_on_the_results": {"notes": ["The plasma frequency is 7.56 eV in the ab plane and 7.26 along c, with a root mean square of 7.46. On their own k-mesh, these sums have 0.29 states per eV and atom at the Fermi level.", "The resistivity times λ is 9.77 × 10⁻¹⁶ Ω m² in the ab plane and 12.1 along c, with a harmonic mean of 10.4."]}, "run_times": {"this_property": ["r²SCAN single point with band energies (10 atoms, 288 k-points, bands at 56 k-points): 19 s on 4 vCPUs (AMD EPYC).", "r²SCAN single point with band energies, 6 runs (10 atoms, 288 k-points): from 8 s (bands at 128 k-points) to 20 s (bands at 320 k-points) on 16 vCPUs (AMD EPYC), summing to 99 s.", "BoltzTraP2, band interpolation and Boltzmann transport, 4 runs (10 atoms, 8 bands): from 21 s (128 irreducible k-points) to 26 s (768 irreducible k-points) on 4 vCPUs (AMD EPYC), summing to 94 s.", "Together these used 34 vCPU-minutes."]}}